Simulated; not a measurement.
{"formula": "NiSbF5", "space_group": "P-1", "property": "Mössbauer parameters", "of": {"nucleus": "121Sb"}, "method": {"name": "r²SCAN", "program": "dft", "known_error": "In our tests its isomer shifts missed 16 measured ones by 0.5 mm/s on average, and its quadrupole couplings missed 83 measured ones of various elements, three of them Sb's, by 10% in the median."}, "notes": ["Those differ slightly, which adds to the error of any difference between the runs, and can by itself fail a check.", "The parameters are for atoms at rest. Velocities are for the γ ray of 37.13 keV. They are calculated without the U, on the structure and in the magnetic order that r²SCAN+U gave. The coupling is eQVzz, for the ground level's tabulated quadrupole moment Q of −543 mb (Stone, IAEA, INDC(NDS)-0833, 2021).", "The hyperfine field rests on the calculated magnetic order, leaves out its orbital and dipolar parts, and isn't given as a value. At Sb in Pd₂MnSb it was 15% too large (Phys. Rev. C 13, OSTI 7362589).", "The isomer shift is against InSb, from the density at the nucleus by a straight line that is fitted to the measured shifts of 16 sites. In our tests that line put InSb itself at +0.47 mm/s, and not at zero. How well it ranks similar crystals hasn't been tested.", "Spin–orbit coupling is left out, which can move the gradients at and beside Sb. In our tests it moved some heavy elements' by next to nothing, and Bi's in Bi₂Se₃ by over half.", "The gradients are those of the magnetic state, whose order, uneven filling of the orbitals or slight distortion can give a site a gradient or an asymmetry that the structure's symmetry forbids.", "The remaining notes are on the crystal's structure and ground state.", "In our tests on five chlorides and bromides, the gap in r²SCAN with a U was up to 1.5 eV too narrow. We have tested no fluoride, whose gap may be several eV too narrow.", "r²SCAN+U can choose the wrong magnetic order, or give one to a crystal that really has none."], "structure": {"cell": {"a": 5.121, "b": 5.781, "c": 7.293, "alpha": 76.47, "beta": 74.85, "gamma": 72.16}, "sites": [["Ni", "1a", 0, 0, 0], ["Ni", "1f", 0.5, 0, 0.5], ["Sb", "2i", 0.1061, 0.5872, 0.7159], ["F", "2i", 0.15, 0.6465, 0.1202], ["F", "2i", 0.1772, 0.165, 0.1373], ["F", "2i", 0.1977, 0.3227, 0.439], ["F", "2i", 0.2995, 0.9373, 0.7698], ["F", "2i", 0.2646, 0.8059, 0.462]], "relaxed_in": "r²SCAN+U (U = 2.4 eV on Ni)", "starting_structure": "a calculated one from the Alexandria database"}, "values": {"sites": {"Sb": {"isomer_shift_mm_per_s": -7.27, "quadrupole_coupling_mm_per_s": 11.15, "Vzz_1e21_V_per_m2": -25.4, "asymmetry": 0.64, "Vzz_axis": "at 42° to its shortest bond (to F)", "contact_hyperfine_field_T": null}}}, "ground_state": {"method": "r²SCAN+U", "program": "dft", "energy_above_hull_meV_per_atom": 85, "magnetic_order": "antiferromagnetic"}, "notes_on_the_results": {"notes": ["At Sb the calculation gives a contact hyperfine field of zero.", "By Löwdin's projections, Sb's valence shell holds 1.81 s and 1.47 p electrons, of which the p orbital along the axis of Vzz holds 0.61 electrons, and the two across it 0.43 each on average. These counts move charge from anions to cations, so they compare only between sites with like neighbours, and to about 0.03 electron. In our tests an imbalance of under 0.2 electron followed the gradient poorly. In a few test crystals an s electron was worth about −19 mm/s of shift, and a p electron +1."]}, "run_times": {"this_property": ["r²SCAN single point, 2 runs (28 atoms, spin-polarised): 13 s (36 k-points) and 28 s (120 k-points) on 16 vCPUs (AMD EPYC).", "r²SCAN single point with electric field gradients (28 atoms, 120 k-points, spin-polarised): 52 s on 16 vCPUs (AMD EPYC).", "r²SCAN single point (28 atoms, 120 k-points, spin-polarised): 54 s on 16 vCPUs (AMD EPYC).", "Together these used 39 vCPU-minutes."]}}